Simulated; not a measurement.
{"material": "amorphous Y₀.₆La₀.₄O₁.₅ on 4H-SiC", "family": "amorphous insulators on GaN and silicon carbide", "design": {"channel": "4H-SiC", "host": "Y", "guest": "La", "share": 0.4, "nitrogen": 0}, "what": "one periodic stack of amorphous Y₀.₆La₀.₄O₁.₅ and 4H-SiC(0001), with two interfaces", "formula": "La14Y22C120H24O66Si120", "method": "Quenched from the melt with the learned potential PET-MAD, and partly relaxed in r²SCAN with the channel's inner planes held. The barriers use this stack's line-up, HSE06 edges for the channel, and dielectric-dependent PBE0 edges for the vibrating glass. The channel is two mirrored halves, whose backs are capped with hydrogen and face each other across a gap.", "check_against_measurements": {"summary": "Barriers for holes were compared with 18 photoemission values from three groups, mostly of simple oxides on GaN. A change of insulator within one group's values was 0.63 eV off, against 1.03 eV for predicting no change, but among the metal oxides alone it was hardly better than predicting no change. Barriers for electrons failed the same check (1.6 eV off, no better than no change), and oxynitrides, the interface's own dipole and the other properties are unchecked.", "properties": {"barrier for holes": {"bar": "missed, with an error in a change of 0.63 eV, where 0.5 was allowed and predicting no change gives 1.03", "least_change_taken_as_resolved": "0.65 eV"}}, "failed": {"barrier for electrons": "an error in a change of 1.63 eV, against a bar of 0.50 and 1.60 for predicting no change"}}, "known_limit": "Against 12 measured cases on GaN and SiC, ten of this method's conduction edges were within about 0.8 eV, as often high as low. MgO's was about 3 eV too low, and that of an oxide of Al and Ti 1.5 eV too high. So a change in the barrier for electrons between insulators was no better than predicting none.", "caveats": ["By our own rule, a cell is partly crystallised if its cations' strongest Bragg peak is over half a perfect crystal's. Glassy ones have 0.15 to 0.4 of it, and some lie between.", "The hybrid's gaps of these glasses can miss those of real films by about 2 eV either way. Silica's is 9.9 eV against a measured 8.9 (Afanas'ev and Stesmans, 2000), and MgO's barriers on GaN are 2.3 eV for holes and 0.1 for electrons, against a measured 1.2 and 2.8 (Supardan and colleagues, 2019)."], "quench_ps": 13.8, "partly_crystallised": false, "strongest_bragg_peak_of_the_cations": 0.422, "barriers_ev": {"electrons": -0.366, "holes": 2.562}, "r2scan_gap_at_one_k_point_ev": 1.73, "largest_force_left_ev_angstrom": 0.216, "structure_from_learned_potential": {"lattice_angstrom": [[9.228, 5.328, 0.0], [-9.228, 5.328, 0.0], [0.0, 0.0, 48.373]], "sites_fractional": [["Si", 0.0033, 0.5018, 0.5675], ["Si", 0.1632, 0.8317, 0.567], ["Si", 0.9975, 0.9978, 0.5669], ["Si", 0.1667, 0.3344, 0.5684], ["Si", 0.3332, 0.6729, 0.568], ["Si", 0.329, 0.1669, 0.5673], ["Si", 0.5015, 0.5009, 0.5688], ["Si", 0.6706, 0.834, 0.5665], ["Si", 0.4997, 0.0013, 0.5585], ["Si", 0.6685, 0.3352, 0.5659], ["Si", 0.838, 0.6663, 0.566], ["Si", 0.8327, 0.1658, 0.5693], ["C", 0.1672, 0.6679, 0.5536], ["C", 0.332, 0.001, 0.5536], ["C", 0.1651, 0.1674, 0.5539], ["C", 0.3346, 0.5034, 0.5554], ["C", 0.5018, 0.8344, 0.5534], ["C", 0.4989, 0.3331, 0.5544], ["C", 0.6673, 0.6658, 0.5539], ["C", 0.833, 0.0023, 0.5539], ["C", 0.6688, 0.1676, 0.5535], ["C", 0.8355, 0.4986, 0.553], ["C", 0.0009, 0.8347, 0.5528], ["C", 0.9986, 0.3316, 0.5549], ["Si", 0.166, 0.6661, 0.5148], ["Si", 0.3321, 0.0002, 0.5139], ["Si", 0.1662, 0.1673, 0.5149], ["Si", 0.3332, 0.5003, 0.5156], ["Si", 0.5001, 0.8325, 0.5138], ["Si", 0.4995, 0.3341, 0.515], ["Si", 0.6667, 0.6662, 0.5149], ["Si", 0.8339, 0.0009, 0.5149], ["Si", 0.6683, 0.1675, 0.5138], ["Si", 0.834, 0.5001, 0.5145], ["Si", 0.9998, 0.8334, 0.5145], ["Si", 0.9998, 0.3325, 0.5154], ["C", 0.1667, 0.5, 0.5016], ["C", 0.3333, 0.8333, 0.5016], ["C", 0.1667, 1.0, 0.5016], ["C", 0.3333, 0.3333, 0.5016], ["C", 0.5, 0.6667, 0.5016], ["C", 0.5, 0.1667, 0.5016], ["C", 0.6667, 0.5, 0.5016], ["C", 0.8333, 0.8333, 0.5016], ["C", 0.6667, 1.0, 0.5016], ["C", 0.8333, 0.3333, 0.5016], ["C", 0.0, 0.6667, 0.5016], ["C", 0.0, 0.1667, 0.5016], ["Si", 0.1667, 0.5, 0.4624], ["Si", 0.3333, 0.8333, 0.4624], ["Si", 0.1667, 1.0, 0.4624], ["Si", 0.3333, 0.3333, 0.4624], ["Si", 0.5, 0.6667, 0.4624], ["Si", 0.5, 0.1667, 0.4624], ["Si", 0.6667, 0.5, 0.4624], ["Si", 0.8333, 0.8333, 0.4624], ["Si", 0.6667, 1.0, 0.4624], ["Si", 0.8333, 0.3333, 0.4624], ["Si", 0.0, 0.6667, 0.4624], ["Si", 0.0, 0.1667, 0.4624], ["C", 0.1667, 0.6667, 0.4494], ["C", 0.3333, 0.0, 0.4494], ["C", 0.1667, 0.1667, 0.4494], ["C", 0.3333, 0.5, 0.4494], ["C", 0.5, 0.8333, 0.4494], ["C", 0.5, 0.3333, 0.4494], ["C", 0.6667, 0.6667, 0.4494], ["C", 0.8333, 0.0, 0.4494], ["C", 0.6667, 0.1667, 0.4494], ["C", 0.8333, 0.5, 0.4494], ["C", 0.0, 0.8333, 0.4494], ["C", 0.0, 0.3333, 0.4494], ["Si", 0.1667, 0.6667, 0.4104], ["Si", 0.3333, 0.0, 0.4104], ["Si", 0.1667, 0.1667, 0.4104], ["Si", 0.3333, 0.5, 0.4104], ["Si", 0.5, 0.8333, 0.4104], ["Si", 0.5, 0.3333, 0.4104], ["Si", 0.6667, 0.6667, 0.4104], ["Si", 0.8333, 0.0, 0.4104], ["Si", 0.6667, 0.1667, 0.4104], ["Si", 0.8333, 0.5, 0.4104], ["Si", 0.0, 0.8333, 0.4104], ["Si", 0.0, 0.3333, 0.4104], ["C", 1.0, 0.5, 0.3975], ["C", 0.1667, 0.8333, 0.3975], ["C", 0.0, 0.0, 0.3975], ["C", 0.1667, 0.3333, 0.3975], ["C", 0.3333, 0.6667, 0.3975], ["C", 0.3333, 0.1667, 0.3975], ["C", 0.5, 0.5, 0.3975], ["C", 0.6667, 0.8333, 0.3975], ["C", 0.5, 1.0, 0.3975], ["C", 0.6667, 0.3333, 0.3975], ["C", 0.8333, 0.6667, 0.3975], ["C", 0.8333, 0.1667, 0.3975], ["Si", 1.0, 0.5, 0.3583], ["Si", 0.1667, 0.8333, 0.3583], ["Si", 0.0, 0.0, 0.3583], ["Si", 0.1667, 0.3333, 0.3583], ["Si", 0.3333, 0.6667, 0.3583], ["Si", 0.3333, 0.1667, 0.3583], ["Si", 0.5, 0.5, 0.3583], ["Si", 0.6667, 0.8333, 0.3583], ["Si", 0.5, 1.0, 0.3583], ["Si", 0.6667, 0.3333, 0.3583], ["Si", 0.8333, 0.6667, 0.3583], ["Si", 0.8333, 0.1667, 0.3583], ["C", 0.1667, 0.6667, 0.3453], ["C", 0.3333, 0.0, 0.3453], ["C", 0.1667, 0.1667, 0.3453], ["C", 0.3333, 0.5, 0.3453], ["C", 0.5, 0.8333, 0.3453], ["C", 0.5, 0.3333, 0.3453], ["C", 0.6667, 0.6667, 0.3453], ["C", 0.8333, 0.0, 0.3453], ["C", 0.6667, 0.1667, 0.3453], ["C", 0.8333, 0.5, 0.3453], ["C", 0.0, 0.8333, 0.3453], ["C", 0.0, 0.3333, 0.3453], ["H", 0.1667, 0.6667, 0.3232], ["H", 0.3333, 0.0, 0.3232], ["H", 0.1667, 0.1667, 0.3232], ["H", 0.3333, 0.5, 0.3232], ["H", 0.5, 0.8333, 0.3232], ["H", 0.5, 0.3333, 0.3232], ["H", 0.6667, 0.6667, 0.3232], ["H", 0.8333, 0.0, 0.3232], ["H", 0.6667, 0.1667, 0.3232], ["H", 0.8333, 0.5, 0.3232], ["H", 0.0, 0.8333, 0.3232], ["H", 0.0, 0.3333, 0.3232], ["Si", 0.0044, 0.5047, 0.9989], ["Si", 0.1702, 0.8356, 0.9986], ["Si", 0.9991, 0.9983, 0.0018], ["Si", 0.1724, 0.3436, 0.0004], ["Si", 0.3414, 0.6737, 0.9998], ["Si", 0.3287, 0.1691, 0.9997], ["Si", 0.5, 0.5019, 0.9999], ["Si", 0.6701, 0.8348, 0.9997], ["Si", 0.5029, 0.0035, 0.9991], ["Si", 0.6645, 0.3346, 0.0004], ["Si", 0.8345, 0.6688, 0.0003], ["Si", 0.8361, 0.1695, 0.9994], ["C", 0.1706, 0.6696, 0.0122], ["C", 0.3351, 0.0033, 0.0121], ["C", 0.1649, 0.1707, 0.0131], ["C", 0.3368, 0.5059, 0.0135], ["C", 0.5046, 0.8389, 0.0129], ["C", 0.4981, 0.3337, 0.0131], ["C", 0.6681, 0.668, 0.0132], ["C", 0.8341, 0.0027, 0.0132], ["C", 0.669, 0.1692, 0.0124], ["C", 0.8351, 0.5011, 0.0123], ["C", 0.0028, 0.8333, 0.0134], ["C", 0.0017, 0.3372, 0.0126], ["Si", 0.1673, 0.6671, 0.0516], ["Si", 0.3337, 0.0004, 0.0515], ["Si", 0.1666, 0.1677, 0.0521], ["Si", 0.334, 0.5012, 0.0522], ["Si", 0.5007, 0.8343, 0.0518], ["Si", 0.4995, 0.3332, 0.052], ["Si", 0.6668, 0.6669, 0.052], ["Si", 0.8331, 0.0005, 0.0521], ["Si", 0.6669, 0.1668, 0.0518], ["Si", 0.8338, 0.5001, 0.0517], ["Si", 0.0006, 0.833, 0.0521], ["Si", 0.0001, 0.334, 0.0518], ["C", 0.1667, 0.5, 0.065], ["C", 0.3333, 0.8333, 0.065], ["C", 0.1667, 1.0, 0.065], ["C", 0.3333, 0.3333, 0.065], ["C", 0.5, 0.6667, 0.065], ["C", 0.5, 0.1667, 0.065], ["C", 0.6667, 0.5, 0.065], ["C", 0.8333, 0.8333, 0.065], ["C", 0.6667, 1.0, 0.065], ["C", 0.8333, 0.3333, 0.065], ["C", 0.0, 0.6667, 0.065], ["C", 0.0, 0.1667, 0.065], ["Si", 0.1667, 0.5, 0.1041], ["Si", 0.3333, 0.8333, 0.1041], ["Si", 0.1667, 1.0, 0.1041], ["Si", 0.3333, 0.3333, 0.1041], ["Si", 0.5, 0.6667, 0.1041], ["Si", 0.5, 0.1667, 0.1041], ["Si", 0.6667, 0.5, 0.1041], ["Si", 0.8333, 0.8333, 0.1041], ["Si", 0.6667, 1.0, 0.1041], ["Si", 0.8333, 0.3333, 0.1041], ["Si", 0.0, 0.6667, 0.1041], ["Si", 0.0, 0.1667, 0.1041], ["C", 0.1667, 0.6667, 0.1171], ["C", 0.3333, 0.0, 0.1171], ["C", 0.1667, 0.1667, 0.1171], ["C", 0.3333, 0.5, 0.1171], ["C", 0.5, 0.8333, 0.1171], ["C", 0.5, 0.3333, 0.1171], ["C", 0.6667, 0.6667, 0.1171], ["C", 0.8333, 0.0, 0.1171], ["C", 0.6667, 0.1667, 0.1171], ["C", 0.8333, 0.5, 0.1171], ["C", 0.0, 0.8333, 0.1171], ["C", 0.0, 0.3333, 0.1171], ["Si", 0.1667, 0.6667, 0.1562], ["Si", 0.3333, 0.0, 0.1562], ["Si", 0.1667, 0.1667, 0.1562], ["Si", 0.3333, 0.5, 0.1562], ["Si", 0.5, 0.8333, 0.1562], ["Si", 0.5, 0.3333, 0.1562], ["Si", 0.6667, 0.6667, 0.1562], ["Si", 0.8333, 0.0, 0.1562], ["Si", 0.6667, 0.1667, 0.1562], ["Si", 0.8333, 0.5, 0.1562], ["Si", 0.0, 0.8333, 0.1562], ["Si", 0.0, 0.3333, 0.1562], ["C", 1.0, 0.5, 0.1691], ["C", 0.1667, 0.8333, 0.1691], ["C", 0.0, 0.0, 0.1691], ["C", 0.1667, 0.3333, 0.1691], ["C", 0.3333, 0.6667, 0.1691], ["C", 0.3333, 0.1667, 0.1691], ["C", 0.5, 0.5, 0.1691], ["C", 0.6667, 0.8333, 0.1691], ["C", 0.5, 1.0, 0.1691], ["C", 0.6667, 0.3333, 0.1691], ["C", 0.8333, 0.6667, 0.1691], ["C", 0.8333, 0.1667, 0.1691], ["Si", 1.0, 0.5, 0.2082], ["Si", 0.1667, 0.8333, 0.2082], ["Si", 0.0, 0.0, 0.2082], ["Si", 0.1667, 0.3333, 0.2082], ["Si", 0.3333, 0.6667, 0.2082], ["Si", 0.3333, 0.1667, 0.2082], ["Si", 0.5, 0.5, 0.2082], ["Si", 0.6667, 0.8333, 0.2082], ["Si", 0.5, 1.0, 0.2082], ["Si", 0.6667, 0.3333, 0.2082], ["Si", 0.8333, 0.6667, 0.2082], ["Si", 0.8333, 0.1667, 0.2082], ["C", 0.1667, 0.6667, 0.2212], ["C", 0.3333, 0.0, 0.2212], ["C", 0.1667, 0.1667, 0.2212], ["C", 0.3333, 0.5, 0.2212], ["C", 0.5, 0.8333, 0.2212], ["C", 0.5, 0.3333, 0.2212], ["C", 0.6667, 0.6667, 0.2212], ["C", 0.8333, 0.0, 0.2212], ["C", 0.6667, 0.1667, 0.2212], ["C", 0.8333, 0.5, 0.2212], ["C", 0.0, 0.8333, 0.2212], ["C", 0.0, 0.3333, 0.2212], ["H", 0.1667, 0.6667, 0.2434], ["H", 0.3333, 0.0, 0.2434], ["H", 0.1667, 0.1667, 0.2434], ["H", 0.3333, 0.5, 0.2434], ["H", 0.5, 0.8333, 0.2434], ["H", 0.5, 0.3333, 0.2434], ["H", 0.6667, 0.6667, 0.2434], ["H", 0.8333, 0.0, 0.2434], ["H", 0.6667, 0.1667, 0.2434], ["H", 0.8333, 0.5, 0.2434], ["H", 0.0, 0.8333, 0.2434], ["H", 0.0, 0.3333, 0.2434], ["La", 0.1173, 0.1785, 0.7586], ["O", 0.8485, 0.6611, 0.5989], ["O", 0.3573, 0.3735, 0.7538], ["Y", 0.9549, 0.3267, 0.8043], ["O", 0.5622, 0.3502, 0.7131], ["O", 0.1392, 0.367, 0.6737], ["Y", 0.7645, 0.5475, 0.8096], ["Y", 0.6377, 0.9657, 0.631], ["O", 0.4103, 0.247, 0.8528], ["La", 0.3054, 0.5379, 0.6354], ["O", 0.7205, 0.1466, 0.9015], ["O", 0.8218, 0.9609, 0.8555], ["O", 0.4961, 0.4989, 0.9668], ["O", 0.0327, 0.337, 0.9139], ["O", 0.5145, 0.6395, 0.8419], ["O", 0.0815, 0.3605, 0.7342], ["O", 0.1149, 0.1321, 0.7103], ["O", 0.8474, 0.2742, 0.8443], ["O", 0.131, 0.9531, 0.6601], ["O", 0.7948, 0.924, 0.7242], ["Y", 0.6547, 0.5555, 0.9363], ["O", 0.6698, 0.8353, 0.5998], ["O", 0.317, 0.1587, 0.6009], ["O", 0.357, 0.6848, 0.9659], ["O", 0.3465, 0.0337, 0.9015], ["La", 0.6081, 0.8611, 0.8243], ["Y", 0.2548, 0.867, 0.639], ["Y", 0.2995, 0.8605, 0.8738], ["O", 0.2154, 0.1433, 0.8018], ["La", 0.8224, 0.3416, 0.9335], ["O", 0.3593, 0.3251, 0.653], ["Y", 0.032, 0.1719, 0.9438], ["O", 0.5087, 0.0104, 0.9647], ["O", 0.8893, 0.3822, 0.6787], ["La", 0.9238, 0.193, 0.6986], ["O", 0.3078, 0.7211, 0.9058], ["La", 0.6393, 0.277, 0.8683], ["O", 0.7576, 0.6971, 0.6822], ["La", 0.7532, 0.7165, 0.8733], ["O", 0.836, 0.6699, 0.9663], ["O", 0.4579, 0.9675, 0.8407], ["La", 0.3364, 0.4032, 0.8286], ["O", 0.3453, 0.7012, 0.601], ["La", 0.5488, 0.8527, 0.9319], ["O", 0.2152, 0.6743, 0.6619], ["Y", 0.2174, 0.1192, 0.8803], ["Y", 0.121, 0.5532, 0.6989], ["O", 0.6552, 0.3303, 0.9664], ["O", 0.8462, 0.1757, 0.965], ["O", 0.5365, 0.7417, 0.6509], ["O", 0.8317, 0.7837, 0.812], ["La", 0.1193, 0.1392, 0.6337], ["Y", 0.7852, 0.8314, 0.7657], ["Y", 0.0028, 0.0043, 0.8242], ["Y", 0.622, 0.7875, 0.693], ["O", 0.015, 0.8835, 0.7535], ["O", 0.7333, 0.5079, 0.8532], ["La", 0.9945, 0.8812, 0.701], ["Y", 0.379, 0.1074, 0.8184], ["O", 0.0121, 0.5063, 0.9644], ["O", 0.3122, 0.1684, 0.966], ["O", 0.1192, 0.2187, 0.8535], ["O", 0.7815, 0.0123, 0.6661], ["O", 0.1985, 0.6781, 0.7415], ["O", 0.8695, 0.6712, 0.9098], ["O", 0.674, 0.8343, 0.9662], ["Y", 0.0084, 0.8373, 0.939], ["O", 0.8134, 0.1637, 0.6036], ["O", 0.1794, 0.3614, 0.9664], ["O", 0.4867, 0.0489, 0.638], ["O", 0.9287, 0.51, 0.7916], ["O", 0.563, 0.7761, 0.7803], ["O", 0.0105, 0.5019, 0.6011], ["Y", 0.1969, 0.5456, 0.9371], ["O", 0.9879, 0.994, 0.6001], ["Y", 0.0053, 0.6722, 0.7558], ["O", 0.7052, 0.4469, 0.6473], ["Y", 0.4974, 0.2686, 0.6294], ["O", 0.0396, 0.0374, 0.9102], ["O", 0.6729, 0.3234, 0.5992], ["Y", 0.853, 0.3735, 0.6294], ["O", 0.9106, 0.0902, 0.7919], ["O", 0.9925, 0.9877, 0.9681], ["O", 0.1691, 0.8415, 0.5997], ["La", 0.7125, 0.6739, 0.6308], ["Y", 0.9128, 0.1757, 0.8761], ["O", 0.4155, 0.6086, 0.7113], ["Y", 0.7584, 0.4862, 0.6904], ["O", 0.1675, 0.9489, 0.8506], ["La", 0.3292, 0.3552, 0.6988], ["O", 0.7406, 0.599, 0.7633], ["O", 0.507, 0.4972, 0.6028], ["O", 0.6082, 0.6948, 0.9097], ["O", 0.1683, 0.3351, 0.6023], ["O", 0.1688, 0.8343, 0.9649], ["La", 0.3343, 0.5918, 0.758], ["O", 0.6057, 0.3467, 0.913], ["Y", 0.4587, 0.1528, 0.9402], ["Y", 0.5585, 0.3846, 0.7561], ["O", 0.1845, 0.4263, 0.7993], ["O", 0.5612, 0.3148, 0.7999], ["O", 0.9634, 0.6374, 0.7118]]}, "structure_after_r2scan": {"lattice_angstrom": [[9.228, 5.328, 0.0], [-9.228, 5.328, 0.0], [0.0, 0.0, 48.373]], "sites_fractional": [["Si", 0.0012, 0.4996, 0.5675], ["Si", 0.1613, 0.8306, 0.5667], ["Si", 0.9953, 0.9957, 0.5666], ["Si", 0.1639, 0.3307, 0.5681], ["Si", 0.3308, 0.6713, 0.5682], ["Si", 0.3281, 0.1652, 0.5669], ["Si", 0.4984, 0.4984, 0.5684], ["Si", 0.6692, 0.8307, 0.5663], ["Si", 0.4978, 0.9995, 0.5587], ["Si", 0.6661, 0.3327, 0.5658], ["Si", 0.8363, 0.6645, 0.566], ["Si", 0.8294, 0.1621, 0.569], ["C", 0.1652, 0.6663, 0.5537], ["C", 0.3305, 0.9992, 0.5534], ["C", 0.1637, 0.1651, 0.5538], ["C", 0.3319, 0.5016, 0.5555], ["C", 0.5003, 0.8326, 0.5537], ["C", 0.4975, 0.3317, 0.5542], ["C", 0.6657, 0.6632, 0.5538], ["C", 0.8308, 0.9997, 0.5537], ["C", 0.6666, 0.1656, 0.5533], ["C", 0.8338, 0.4969, 0.5532], ["C", 0.9987, 0.8327, 0.5528], ["C", 0.9965, 0.3294, 0.555], ["Si", 0.1656, 0.6657, 0.5149], ["Si", 0.3321, 0.9999, 0.5138], ["Si", 0.166, 0.1668, 0.5149], ["Si", 0.3326, 0.5001, 0.5156], ["Si", 0.5, 0.8324, 0.5139], ["Si", 0.4994, 0.3338, 0.515], ["Si", 0.6667, 0.6658, 0.5149], ["Si", 0.8335, 0.0005, 0.5148], ["Si", 0.6677, 0.167, 0.5138], ["Si", 0.8337, 0.4998, 0.5146], ["Si", 0.9995, 0.8329, 0.5145], ["Si", 0.9993, 0.332, 0.5154], ["C", 0.1667, 0.5, 0.5016], ["C", 0.3333, 0.8333, 0.5016], ["C", 0.1667, 1.0, 0.5016], ["C", 0.3333, 0.3333, 0.5016], ["C", 0.5, 0.6667, 0.5016], ["C", 0.5, 0.1667, 0.5016], ["C", 0.6667, 0.5, 0.5016], ["C", 0.8333, 0.8333, 0.5016], ["C", 0.6667, 1.0, 0.5016], ["C", 0.8333, 0.3333, 0.5016], ["C", 0.0, 0.6667, 0.5016], ["C", 0.0, 0.1667, 0.5016], ["Si", 0.1667, 0.5, 0.4624], ["Si", 0.3333, 0.8333, 0.4624], ["Si", 0.1667, 1.0, 0.4624], ["Si", 0.3333, 0.3333, 0.4624], ["Si", 0.5, 0.6667, 0.4624], ["Si", 0.5, 0.1667, 0.4624], ["Si", 0.6667, 0.5, 0.4624], ["Si", 0.8333, 0.8333, 0.4624], ["Si", 0.6667, 1.0, 0.4624], ["Si", 0.8333, 0.3333, 0.4624], ["Si", 0.0, 0.6667, 0.4624], ["Si", 0.0, 0.1667, 0.4624], ["C", 0.1667, 0.6667, 0.4494], ["C", 0.3333, 0.0, 0.4494], ["C", 0.1667, 0.1667, 0.4494], ["C", 0.3333, 0.5, 0.4494], ["C", 0.5, 0.8333, 0.4494], ["C", 0.5, 0.3333, 0.4494], ["C", 0.6667, 0.6667, 0.4494], ["C", 0.8333, 0.0, 0.4494], ["C", 0.6667, 0.1667, 0.4494], ["C", 0.8333, 0.5, 0.4494], ["C", 0.0, 0.8333, 0.4494], ["C", 0.0, 0.3333, 0.4494], ["Si", 0.1667, 0.6667, 0.4104], ["Si", 0.3333, 0.0, 0.4104], ["Si", 0.1667, 0.1667, 0.4104], ["Si", 0.3333, 0.5, 0.4104], ["Si", 0.5, 0.8333, 0.4104], ["Si", 0.5, 0.3333, 0.4104], ["Si", 0.6667, 0.6667, 0.4104], ["Si", 0.8333, 0.0, 0.4104], ["Si", 0.6667, 0.1667, 0.4104], ["Si", 0.8333, 0.5, 0.4104], ["Si", 0.0, 0.8333, 0.4104], ["Si", 0.0, 0.3333, 0.4104], ["C", 1.0, 0.5, 0.3975], ["C", 0.1667, 0.8333, 0.3975], ["C", 0.0, 0.0, 0.3975], ["C", 0.1667, 0.3333, 0.3975], ["C", 0.3333, 0.6667, 0.3975], ["C", 0.3333, 0.1667, 0.3975], ["C", 0.5, 0.5, 0.3975], ["C", 0.6667, 0.8333, 0.3975], ["C", 0.5, 1.0, 0.3975], ["C", 0.6667, 0.3333, 0.3975], ["C", 0.8333, 0.6667, 0.3975], ["C", 0.8333, 0.1667, 0.3975], ["Si", 1.0, 0.5, 0.3583], ["Si", 0.1667, 0.8333, 0.3583], ["Si", 0.0, 0.0, 0.3583], ["Si", 0.1667, 0.3333, 0.3583], ["Si", 0.3333, 0.6667, 0.3583], ["Si", 0.3333, 0.1667, 0.3583], ["Si", 0.5, 0.5, 0.3583], ["Si", 0.6667, 0.8333, 0.3583], ["Si", 0.5, 1.0, 0.3583], ["Si", 0.6667, 0.3333, 0.3583], ["Si", 0.8333, 0.6667, 0.3583], ["Si", 0.8333, 0.1667, 0.3583], ["C", 0.1667, 0.6667, 0.3453], ["C", 0.3333, 0.0, 0.3453], ["C", 0.1667, 0.1667, 0.3453], ["C", 0.3333, 0.5, 0.3453], ["C", 0.5, 0.8333, 0.3453], ["C", 0.5, 0.3333, 0.3453], ["C", 0.6667, 0.6667, 0.3453], ["C", 0.8333, 0.0, 0.3453], ["C", 0.6667, 0.1667, 0.3453], ["C", 0.8333, 0.5, 0.3453], ["C", 0.0, 0.8333, 0.3453], ["C", 0.0, 0.3333, 0.3453], ["H", 0.1667, 0.6667, 0.3232], ["H", 0.3333, 0.0, 0.3232], ["H", 0.1667, 0.1667, 0.3232], ["H", 0.3333, 0.5, 0.3232], ["H", 0.5, 0.8333, 0.3232], ["H", 0.5, 0.3333, 0.3232], ["H", 0.6667, 0.6667, 0.3232], ["H", 0.8333, 0.0, 0.3232], ["H", 0.6667, 0.1667, 0.3232], ["H", 0.8333, 0.5, 0.3232], ["H", 0.0, 0.8333, 0.3232], ["H", 0.0, 0.3333, 0.3232], ["Si", 0.9995, 0.5002, 0.9991], ["Si", 0.1705, 0.8341, 0.9987], ["Si", 0.9973, 0.994, 0.002], ["Si", 0.1715, 0.3425, 0.0008], ["Si", 0.3389, 0.6702, 0.9996], ["Si", 0.328, 0.1686, 0.9993], ["Si", 0.5001, 0.5015, 0.9997], ["Si", 0.6694, 0.8332, 0.0001], ["Si", 0.5047, 0.0008, 0.9989], ["Si", 0.6632, 0.3324, 0.0002], ["Si", 0.8325, 0.6661, 0.0007], ["Si", 0.8385, 0.1657, 0.0003], ["C", 0.1684, 0.6667, 0.0118], ["C", 0.3361, 0.0028, 0.0115], ["C", 0.1637, 0.1685, 0.0127], ["C", 0.3368, 0.5043, 0.0135], ["C", 0.5027, 0.8357, 0.0127], ["C", 0.4971, 0.3325, 0.0128], ["C", 0.6673, 0.6667, 0.0134], ["C", 0.8338, 0.9992, 0.0138], ["C", 0.6699, 0.1675, 0.0121], ["C", 0.8325, 0.4986, 0.0125], ["C", 0.0025, 0.8306, 0.0134], ["C", 0.0014, 0.3357, 0.013], ["Si", 0.1668, 0.6665, 0.0514], ["Si", 0.334, 0.0005, 0.0513], ["Si", 0.1662, 0.1672, 0.052], ["Si", 0.3341, 0.501, 0.0522], ["Si", 0.5003, 0.8337, 0.0518], ["Si", 0.4992, 0.333, 0.0518], ["Si", 0.6665, 0.6665, 0.052], ["Si", 0.833, 0.9997, 0.0524], ["Si", 0.6671, 0.1665, 0.0517], ["Si", 0.8332, 0.4995, 0.0518], ["Si", 0.0005, 0.8324, 0.0522], ["Si", 0.0002, 0.334, 0.052], ["C", 0.1667, 0.5, 0.065], ["C", 0.3333, 0.8333, 0.065], ["C", 0.1667, 1.0, 0.065], ["C", 0.3333, 0.3333, 0.065], ["C", 0.5, 0.6667, 0.065], ["C", 0.5, 0.1667, 0.065], ["C", 0.6667, 0.5, 0.065], ["C", 0.8333, 0.8333, 0.065], ["C", 0.6667, 1.0, 0.065], ["C", 0.8333, 0.3333, 0.065], ["C", 0.0, 0.6667, 0.065], ["C", 0.0, 0.1667, 0.065], ["Si", 0.1667, 0.5, 0.1041], ["Si", 0.3333, 0.8333, 0.1041], ["Si", 0.1667, 1.0, 0.1041], ["Si", 0.3333, 0.3333, 0.1041], ["Si", 0.5, 0.6667, 0.1041], ["Si", 0.5, 0.1667, 0.1041], ["Si", 0.6667, 0.5, 0.1041], ["Si", 0.8333, 0.8333, 0.1041], ["Si", 0.6667, 1.0, 0.1041], ["Si", 0.8333, 0.3333, 0.1041], ["Si", 0.0, 0.6667, 0.1041], ["Si", 0.0, 0.1667, 0.1041], ["C", 0.1667, 0.6667, 0.1171], ["C", 0.3333, 0.0, 0.1171], ["C", 0.1667, 0.1667, 0.1171], ["C", 0.3333, 0.5, 0.1171], ["C", 0.5, 0.8333, 0.1171], ["C", 0.5, 0.3333, 0.1171], ["C", 0.6667, 0.6667, 0.1171], ["C", 0.8333, 0.0, 0.1171], ["C", 0.6667, 0.1667, 0.1171], ["C", 0.8333, 0.5, 0.1171], ["C", 0.0, 0.8333, 0.1171], ["C", 0.0, 0.3333, 0.1171], ["Si", 0.1667, 0.6667, 0.1562], ["Si", 0.3333, 0.0, 0.1562], ["Si", 0.1667, 0.1667, 0.1562], ["Si", 0.3333, 0.5, 0.1562], ["Si", 0.5, 0.8333, 0.1562], ["Si", 0.5, 0.3333, 0.1562], ["Si", 0.6667, 0.6667, 0.1562], ["Si", 0.8333, 0.0, 0.1562], ["Si", 0.6667, 0.1667, 0.1562], ["Si", 0.8333, 0.5, 0.1562], ["Si", 0.0, 0.8333, 0.1562], ["Si", 0.0, 0.3333, 0.1562], ["C", 1.0, 0.5, 0.1691], ["C", 0.1667, 0.8333, 0.1691], ["C", 0.0, 0.0, 0.1691], ["C", 0.1667, 0.3333, 0.1691], ["C", 0.3333, 0.6667, 0.1691], ["C", 0.3333, 0.1667, 0.1691], ["C", 0.5, 0.5, 0.1691], ["C", 0.6667, 0.8333, 0.1691], ["C", 0.5, 1.0, 0.1691], ["C", 0.6667, 0.3333, 0.1691], ["C", 0.8333, 0.6667, 0.1691], ["C", 0.8333, 0.1667, 0.1691], ["Si", 1.0, 0.5, 0.2082], ["Si", 0.1667, 0.8333, 0.2082], ["Si", 0.0, 0.0, 0.2082], ["Si", 0.1667, 0.3333, 0.2082], ["Si", 0.3333, 0.6667, 0.2082], ["Si", 0.3333, 0.1667, 0.2082], ["Si", 0.5, 0.5, 0.2082], ["Si", 0.6667, 0.8333, 0.2082], ["Si", 0.5, 1.0, 0.2082], ["Si", 0.6667, 0.3333, 0.2082], ["Si", 0.8333, 0.6667, 0.2082], ["Si", 0.8333, 0.1667, 0.2082], ["C", 0.1667, 0.6667, 0.2212], ["C", 0.3333, 0.0, 0.2212], ["C", 0.1667, 0.1667, 0.2212], ["C", 0.3333, 0.5, 0.2212], ["C", 0.5, 0.8333, 0.2212], ["C", 0.5, 0.3333, 0.2212], ["C", 0.6667, 0.6667, 0.2212], ["C", 0.8333, 0.0, 0.2212], ["C", 0.6667, 0.1667, 0.2212], ["C", 0.8333, 0.5, 0.2212], ["C", 0.0, 0.8333, 0.2212], ["C", 0.0, 0.3333, 0.2212], ["H", 0.1667, 0.6667, 0.2434], ["H", 0.3333, 0.0, 0.2434], ["H", 0.1667, 0.1667, 0.2434], ["H", 0.3333, 0.5, 0.2434], ["H", 0.5, 0.8333, 0.2434], ["H", 0.5, 0.3333, 0.2434], ["H", 0.6667, 0.6667, 0.2434], ["H", 0.8333, 0.0, 0.2434], ["H", 0.6667, 0.1667, 0.2434], ["H", 0.8333, 0.5, 0.2434], ["H", 0.0, 0.8333, 0.2434], ["H", 0.0, 0.3333, 0.2434], ["La", 0.0937, 0.1452, 0.7579], ["O", 0.8459, 0.6589, 0.599], ["O", 0.3371, 0.3423, 0.7565], ["Y", 0.9257, 0.2915, 0.8058], ["O", 0.5374, 0.3221, 0.7124], ["O", 0.1134, 0.3191, 0.6691], ["Y", 0.7198, 0.5114, 0.8105], ["Y", 0.6241, 0.9461, 0.6303], ["O", 0.3905, 0.1944, 0.8516], ["La", 0.2938, 0.5206, 0.6341], ["O", 0.7029, 0.1025, 0.9022], ["O", 0.8047, 0.9184, 0.8556], ["O", 0.4999, 0.503, 0.9663], ["O", 0.0211, 0.3118, 0.9142], ["O", 0.5161, 0.5671, 0.833], ["O", 0.0805, 0.3436, 0.7304], ["O", 0.1016, 0.1031, 0.7108], ["O", 0.8293, 0.2324, 0.8462], ["O", 0.1168, 0.9258, 0.6602], ["O", 0.7777, 0.9014, 0.7238], ["Y", 0.655, 0.5233, 0.9378], ["O", 0.6671, 0.8259, 0.5998], ["O", 0.3186, 0.1573, 0.6005], ["O", 0.349, 0.6767, 0.9655], ["O", 0.314, 0.9924, 0.9027], ["La", 0.5862, 0.8011, 0.8254], ["Y", 0.2403, 0.8395, 0.6384], ["Y", 0.2681, 0.8181, 0.8749], ["O", 0.1951, 0.0933, 0.8004], ["La", 0.8071, 0.2985, 0.9349], ["O", 0.3622, 0.3158, 0.6532], ["Y", 0.0464, 0.1649, 0.9447], ["O", 0.5151, 0.0046, 0.9643], ["O", 0.8748, 0.3599, 0.6803], ["La", 0.9093, 0.1665, 0.6962], ["O", 0.3008, 0.6913, 0.905], ["La", 0.626, 0.2403, 0.869], ["O", 0.7394, 0.6726, 0.6826], ["La", 0.7745, 0.6878, 0.8752], ["O", 0.8314, 0.6642, 0.9667], ["O", 0.4235, 0.9106, 0.8409], ["La", 0.3106, 0.3437, 0.8232], ["O", 0.3409, 0.6987, 0.6016], ["La", 0.545, 0.8232, 0.9317], ["O", 0.1907, 0.6426, 0.6618], ["Y", 0.198, 0.0825, 0.8793], ["Y", 0.0989, 0.5292, 0.6998], ["O", 0.6513, 0.3272, 0.9659], ["O", 0.8569, 0.1658, 0.9661], ["O", 0.522, 0.7226, 0.6506], ["O", 0.8116, 0.7519, 0.8101], ["La", 0.1195, 0.1257, 0.6332], ["Y", 0.7608, 0.8007, 0.7645], ["Y", 0.9819, 0.9684, 0.8232], ["Y", 0.605, 0.7653, 0.6924], ["O", 0.99, 0.8522, 0.7538], ["O", 0.7371, 0.4747, 0.8536], ["La", 0.9781, 0.8533, 0.7003], ["Y", 0.3616, 0.0578, 0.8173], ["O", 0.9975, 0.4944, 0.9645], ["O", 0.3084, 0.1681, 0.9651], ["O", 0.0992, 0.178, 0.852], ["O", 0.7613, 0.9842, 0.6662], ["O", 0.1708, 0.6493, 0.7439], ["O", 0.8831, 0.6416, 0.9112], ["O", 0.6752, 0.8356, 0.9666], ["Y", 0.0026, 0.8222, 0.9399], ["O", 0.8053, 0.156, 0.6033], ["O", 0.1787, 0.3614, 0.9666], ["O", 0.4719, 0.0274, 0.638], ["O", 0.885, 0.4663, 0.7919], ["O", 0.5413, 0.7504, 0.7802], ["O", 0.0084, 0.4981, 0.6012], ["Y", 0.1804, 0.5319, 0.9382], ["O", 0.9838, 0.9917, 0.5998], ["Y", 0.9732, 0.6386, 0.7572], ["O", 0.7005, 0.4298, 0.6475], ["Y", 0.4928, 0.2482, 0.63], ["O", 0.0218, 0.0168, 0.9095], ["O", 0.6686, 0.3181, 0.5992], ["Y", 0.8507, 0.3616, 0.6285], ["O", 0.893, 0.0636, 0.7914], ["O", 0.99, 0.9777, 0.9683], ["O", 0.1657, 0.8422, 0.5995], ["La", 0.699, 0.6542, 0.6301], ["Y", 0.8965, 0.132, 0.878], ["O", 0.396, 0.5846, 0.7112], ["Y", 0.7377, 0.4607, 0.6906], ["O", 0.127, 0.8999, 0.8521], ["La", 0.309, 0.3316, 0.6982], ["O", 0.7084, 0.5651, 0.7627], ["O", 0.4993, 0.4938, 0.6024], ["O", 0.6223, 0.6708, 0.9094], ["O", 0.1633, 0.3265, 0.602], ["O", 0.1733, 0.8367, 0.9647], ["La", 0.3109, 0.5612, 0.7576], ["O", 0.5899, 0.3082, 0.9127], ["Y", 0.4361, 0.1184, 0.9401], ["Y", 0.5357, 0.348, 0.7554], ["O", 0.154, 0.3889, 0.7983], ["O", 0.5302, 0.2698, 0.7991], ["O", 0.9421, 0.6092, 0.7129]]}, "definitions": "The barrier for holes is the channel's valence edge less the insulator's, and that for electrons is the insulator's conduction edge less the channel's. By our own rule, the glass's valence edge passes over one filled level for every 20 anions, which in oxides usually puts it 0.2 to 0.7 eV under the highest, and with nitrogen can put it further. Its conduction edge passes over up to as many empty levels that are spread over fewer than ten atoms.", "run_times": ["r²SCAN and HSE06 on the channel's crystal (8 atoms): 8 s on 16 vCPUs (Intel Xeon).", "melt, quench and vibrations of the glass with PET-MAD, 6 runs (95 atoms): 1,734 to 2,114 s each on 4 vCPUs (AMD EPYC).", "r²SCAN relaxation of the glass in the DFT code, 6 runs (95 atoms): 116 to 530 s each on 16 vCPUs (AMD EPYC, Intel Xeon).", "levels of the glass in the DFT code, once with HSE06 and twice with dielectric-dependent PBE0, 6 runs (95 atoms): 254 to 1,457 s each on 16 vCPUs (AMD EPYC, Intel Xeon).", "melt and quench of the insulator on the channel with PET-MAD, 10 runs (270 atoms): 1,200 to 3,669 s each on 16 vCPUs (AMD EPYC).", "r²SCAN relaxation of the stack in the DFT code, 10 runs (366 atoms): 205 to 463 s each on 16 vCPUs (AMD EPYC, Intel Xeon)."]}